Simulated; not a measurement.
{"formula": "Sc3MnC4", "space_group": "Immm", "property": "magnetic moments under pressure", "method": {"name": "r²SCAN, from cells of slightly less and more volume with the shape and atoms relaxed, at 0 K", "program": "dft", "known_error": "In our tests of r²SCAN on three strongly magnetic metals, the net moment's fall with pressure was within 12% of the measured one in two of them, but three times too small in YFe₂, and in 29 crystals whose d ln m/d ln V was 1 or more, another meta-GGA found no magnetic order in half, and typically differed by a factor of two in the rest."}, "notes": ["The remaining notes are on the crystal's structure and ground state.", "r²SCAN can give a metal moments that are too large, or that the real one lacks, and can choose the wrong order."], "structure": {"cell": {"a": 3.437, "b": 4.413, "c": 12.042}, "sites": [["Sc", "2a", 0, 0, 0], ["Sc", "4j", 0.5, 0, 0.3096], ["Mn", "2c", 0.5, 0.5, 0], ["C", "8l", 0, 0.3346, 0.3749]], "relaxed_in": "r²SCAN", "starting_structure": "a calculated one, made by putting other elements into a structure from the Materials Project or the Crystallography Open Database and relaxing it with the learned potential PET-OMat"}, "values": {"log_moment_slope_with_log_volume": 1.51, "hydrostatic_bulk_modulus_GPa": 167}, "ground_state": {"method": "r²SCAN", "program": "dft", "energy_above_hull_meV_per_atom": 0, "magnetic_order": "antiferromagnetic"}, "notes_on_the_results": {"notes": ["With 2% less and more volume (steps of 0.02 in ln V), and the shape and atoms relaxed, in the same magnetic order, the pressure changes by +3.49 and −3.18 GPa, which is a bulk modulus of 167 GPa. Each 1% of volume changes a by 0.39%, b by 0.30% and c by 0.31%.", "The integral of the spin density's size, which is 0.43 μB per atom, changes by −2.99% when squeezed and by +3.04% when stretched, so d ln m/d ln V is 1.51."]}, "run_times": {"this_property": ["r²SCAN relaxation in a fixed cell, 7 runs (16 atoms, 480 k-points, spin-polarised): from 35 s (1 step) to 74 s (4 steps) on 16 vCPUs (AMD EPYC), summing to 7.2 min."]}}